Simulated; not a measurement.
{"formula": "AlGeTe", "space_group": "R-3m", "property": "refractive index and optical absorption", "method": {"name": "r²SCAN+rVV10 by independent particles, moved to HSE06's gap, without excitons, local fields, phonons or spin–orbit coupling", "program": "dft", "known_error": "In our tests on 54 crystals with direct gaps over 1.2 eV, it missed the refractive index measured below the gap by 3% on average, while Abbe numbers were about a quarter too high, and absorption near the edge was often only half the measured."}, "notes": ["Local fields would lower the index and the absorption most for light polarised perpendicular to its layers. In our tests on four layered semiconductors, that index less the one within the layers was 0.2 to 0.6 too high, so a large birefringence may be half the real one, and a small one many times too small or of the wrong sign. If p, d or f levels of Te form a band edge, spin–orbit coupling mixes them, which can brighten a weak or forbidden transition, though not one that parity forbids, and can shrink the spread between polarisations.", "The onsets share the error of HSE06's gap. In our tests on 150 semiconductors to which it gave 1 to 4 eV, HSE06 missed the measured gap by 0.3 eV on average, and was up to about 1 eV too narrow in ionic ones.", "Coordinates of k are in the reciprocal axes of the conventional cell.", "The remaining notes are on the crystal's structure and ground state.", "Without spin–orbit coupling, a narrow gap in r²SCAN+rVV10 of a compound of Sb, Te, Hg or Tl can be too wide as well as too narrow."], "caution": "Some of these results are doubtful; see the notes after them.", "values": {"refractive_index_at_long_wavelengths": 3.01, "electronic_permittivity": 9.04, "refractive_index_at_589_nm": 3.35, "refractive_index_at_589_nm_by_polarisation": {"across c": 3.43, "along c": 3.2}, "birefringence_at_long_wavelengths": 0.217, "birefringence_at_589_nm": 0.233, "abbe_number": null, "onset_of_direct_absorption_at_1_per_μm_eV": 1.77, "onset_above_band_gap_eV": 0.52, "onset_of_direct_absorption_at_10_per_μm_eV": 2.8, "direct_absorption_at_589_nm_per_μm": 6.1, "efficiency_of_an_ideal_solar_cell_0.5_μm_thick_by_direct_absorption_percent": 20.0}, "structure": {"cell": {"a": 4.055, "c": 35.526}, "sites": [["Al", "6c", 0, 0, 0.2472], ["Ge", "6c", 0, 0, 0.1782], ["Te", "6c", 0, 0, 0.3839]], "relaxed_in": "r²SCAN+rVV10", "starting_structure": "a calculated one, made by putting other elements into a structure from the Materials Project or the Crystallography Open Database and relaxing it with the learned potential PET-OMat"}, "ground_state": {"method": "r²SCAN+rVV10", "program": "dft", "energy_above_hull_meV_per_atom": 0, "magnetic_order": "none"}, "notes_on_the_results": {"notes": ["Every transition is moved up by 0.38 eV, which makes the least direct gap 1.26 eV, as in HSE06. That is also its band gap.", "The transition across r²SCAN+rVV10's least direct gap, at the zone-boundary point k = (0, 0, 1.5), is weak: its Kane energy 2|p|²/m is 0.69 eV, as a mean over polarisations (0.00 across c and 2.1 along c). The first transition at that point whose mean Kane energy is 1 eV or more lies 0.51 eV higher.", "Direct absorption that is under 1 per μm, but can still matter in a thick piece, begins at the least direct gap of 1.26 eV.", "Some polarisation reaches 1 per μm at 1.77 eV, and at 2.40 eV all of them do, a spread of 0.63 eV. By axis, it is first reached at 1.77 eV across c and 2.40 eV along c.", "Up to 8 eV, the mean ε₂, smoothed, has a peak of 22 at 4.9 eV.", "Light of 589 nm lies above the direct gap, so the index there is the real part of a complex one, which we haven't tested and which can change fast with the wavelength. The mean index rises by 0.0253 from 656 to 486 nm, for an Abbe number of 93.1, which doesn't count, since the crystal absorbs at or near those wavelengths.", "Sunlight (AM1.5G) offers 37.2 mA/cm² above the band gap of 1.26 eV, of which a film 500 nm thick on a mirror, with no reflection at its front, absorbs 22.9. With only the radiative loss of a perfect absorber with that gap, a film's efficiency would be 20.0%.", "Spin–orbit coupling, which is left out, narrows the least direct gap by 0.07 eV, and may move the onsets by as much."]}, "run_times": {"this_property": ["HSE06 single point with band energies (6 atoms, 100 k-points, bands at 2 k-points): 17 s on 16 vCPUs (AMD EPYC).", "r²SCAN+rVV10 single point with independent-particle optics, 2 runs (6 atoms, 196 k-points): 16 s (1 k-point for the optics, 10 empty bands) and 93 s (31 empty bands) on 4 vCPUs (AMD EPYC).", "Together these used 12 vCPU-minutes."]}}